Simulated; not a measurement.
{"material": "amorphous Si₇₅Sr₂₅ oxynitride with 67% N", "nominal_atomic_percent": {"N": 38.01, "O": 18.72, "Si": 32.46, "Sr": 10.82}, "how_its_cells_were_made": "The learned potential PET-MAD-S 1.6 cooled 6 melts of about 100 atoms (starting temperature 3800 to 4300 K) at 84 to 95 K/ps, with its pressure corrected to DFT's, to 45% of their starting temperature, and then to 300 K in a few ps. VASP, in r²SCAN+rVV10 without spin, then relaxed each glass's atoms and volume at 0 K. Springs kept the hot anions from pairing. So fast a quench leaves more disorder than a real glass has, and the composition may really crystallise or unmix.", "cell": "Number 1 of 6. One cell's values scatter about the glass's.", "atoms_in_the_cell": {"N": 38, "O": 18, "Si": 32, "Sr": 11}, "structure": {"method": "A learned potential's quench, last relaxed in r²SCAN+rVV10 by our DFT code.", "cubic_cell_side_angstrom": 10.955, "positions_angstrom": {"N": [[4.76, 9.42, 3.65], [10.3, 10.14, 4.08], [6.2, 0.14, 4.75], [1.13, 0.47, 5.89], [1.08, 8.8, 5.77], [3.03, 7.38, 4.52], [1.23, 1.43, 3.54], [5.35, 2.17, 6.58], [6.98, 8.25, 5.15], [8.93, 9.2, 0.59], [3.05, 7.73, 1.83], [2.3, 9.56, 8.05], [9.02, 3.49, 10.77], [2.7, 3.16, 5.55], [4.46, 4.46, 7.42], [9.18, 6.3, 7.55], [9.67, 4.83, 5.61], [0.85, 4.95, 3.54], [10.33, 7.51, 9.86], [7.14, 4.39, 6.71], [6.4, 3.51, 9.31], [2.19, 10.04, 3.22], [9.26, 3.61, 8.36], [2.43, 1.42, 0.91], [6.36, 10.16, 10.43], [0.44, 6.09, 1.08], [9.41, 4.32, 2.43], [5.07, 0.04, 8.45], [9.71, 7.58, 5.1], [7.51, 5.61, 4.22], [4.74, 8.14, 8.78], [3.67, 10.82, 5.95], [3.58, 9.7, 10.73], [4.08, 1.16, 3.19], [5.06, 4.5, 4.74], [2.24, 7.26, 10.01], [0.89, 5.93, 6.06], [8.59, 7.15, 2.72]], "O": [[2.81, 7.07, 7.24], [7.88, 8.2, 9.15], [0.89, 9.09, 0.49], [6.9, 7.8, 0.68], [7.2, 2.77, 4.59], [0.2, 2.92, 5.52], [7.95, 5.71, 9.71], [10.36, 10.38, 9.61], [7.18, 4.7, 1.54], [0.6, 3.42, 1.25], [7.98, 1.16, 6.52], [0.62, 2.53, 9.83], [7.33, 9.51, 2.77], [2.89, 3.77, 10.6], [7.89, 2.02, 1.83], [0.31, 5.06, 9.55], [3.06, 1.72, 8.15], [9.52, 9.73, 6.78]], "Si": [[4.19, 0.86, 7.32], [2.1, 10.1, 6.5], [1.57, 2.02, 5.16], [8.02, 8.39, 1.78], [2.99, 8.1, 8.56], [6.72, 1.53, 5.62], [1.95, 7.3, 5.82], [7.48, 9.0, 10.54], [8.13, 7.23, 4.47], [6.38, 9.44, 4.15], [4.42, 0.03, 4.4], [4.88, 9.72, 9.59], [0.67, 6.47, 10.43], [7.97, 4.03, 9.53], [0.12, 4.77, 2.05], [6.7, 4.33, 4.99], [1.75, 2.82, 0.3], [2.56, 0.86, 2.52], [8.94, 6.92, 9.09], [3.28, 8.59, 3.28], [8.81, 4.63, 7.04], [0.91, 10.76, 4.16], [0.32, 4.55, 5.06], [4.24, 3.59, 5.9], [10.19, 6.39, 6.19], [10.38, 3.67, 9.74], [8.37, 3.46, 1.36], [2.59, 8.46, 0.36], [10.3, 9.19, 5.5], [10.39, 9.11, 10.58], [5.91, 3.66, 7.71], [8.16, 5.48, 2.67]], "Sr": [[1.71, 0.12, 9.8], [9.44, 1.71, 3.77], [3.25, 5.28, 3.06], [7.15, 9.81, 7.34], [4.57, 1.92, 10.14], [10.07, 0.91, 7.66], [2.17, 4.13, 8.09], [0.38, 7.87, 2.81], [6.07, 0.4, 1.75], [5.3, 6.23, 10.35], [5.05, 6.79, 6.26]]}}, "density": {"method": "The volume that VASP's r²SCAN+rVV10 gave after the learned potential's quench.", "known_error": "It was 4% from the measured density (root mean square) in 45 oxide glasses and dense films.", "g_per_cm3": 3.39}, "thermal_conductivity": {"method": "Calculated by the harmonic theory of Allen and Feldman, in r²SCAN+rVV10 without spin, by our plane-wave PAW DFT code. That relaxed the cell's atoms again at its volume, to 0.003 eV/Å, and found its force constants by perturbation theory, at 500 eV and Γ. They were interpolated to 4×4×4 wavevectors, with the long-ranged forces of the Born charges. A mode's diffusivity sums its couplings to the others by the heat flux, and we gave that sum's delta function a Gaussian's standard deviation of 1.5 meV, which is four spacings of the lower half of the modes. The modes have Bose–Einstein statistics, and the structure is frozen at every temperature. Anharmonicity, the long free paths of sound waves, any electrons' heat and a film's interfaces are left out.", "known_error": "It usually reads low, and it failed its check on films. For about 55 bulk oxide glasses at room temperature, it gave a median 0.8 of the measured value, and 0.65 to 1.1 for eight in ten. About a quarter of those were measured as diffusivities, which we multiplied by our own heat capacities. For 19 oxide and nitride films the median was 0.8 too, but that range was 0.5 to 1.6, and it predicted the changes between one laboratory's films no better than assuming none. In–Zn and In–Ga–Zn oxides read 0.45 to 0.75, and no oxide of Hf or Zr could be checked. Other temperatures are nearly unchecked, and the cold values can be much lower still, as Si₃N₄'s was at 100 K.", "at_300_k_w_per_m_k": 0.814, "along_x_y_and_z_at_300_k_w_per_m_k": [0.84, 0.742, 0.859], "by_temperature_w_per_m_k": {"100 K": 0.355, "150 K": 0.524, "200 K": 0.65, "250 K": 0.743, "300 K": 0.814, "400 K": 0.909, "500 K": 0.968, "600 K": 1.0}}, "dielectric_response": {"method": "Perturbation theory in r²SCAN+rVV10 by our DFT code, on a shifted 2×2×2 mesh, with the ions' part from the harmonic modes at Γ. One soft mode can dominate that part in a cell.", "known_error": "These weren't themselves checked against measurements. In 356 oxide cells both constants were a median 2% above those of a method in VASP, whose static constant erred by about 25% against measured oxides. That one was 1.6 to 1.8 times too high for five of nine films with much La or Zr, and only 0.4 to 0.6 of the four highest measured constants, those of Nb₂O₅, SrTa₂O₆, LaLuO₃ and a bismuth borate.", "electronic_dielectric_constant": 3.53, "static_dielectric_constant": 9.67, "mean_born_charges_e": {"N": -2.35, "O": -2.01, "Si": 3.06, "Sr": 2.49}}, "run_times": ["r²SCAN+rVV10 relaxation, perturbation theory with a field and Allen–Feldman sums in our DFT code (99 atoms): 425 s on 16 vCPUs (AMD EPYC)."]}